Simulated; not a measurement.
{"film": "amorphous In–Ga–Zn oxide (In:Ga:Zn = 5:1:3)", "defect": "one added H", "method": "Plane-wave PAW DFT in VASP 6.6.1, with the potentials In_d, Ga_d_GW, Zn, O and H, at 450 eV, in a periodic amorphous cell of about 72 metal atoms, made self-consistent at the one k-point (¼, ¼, ¼). Each run begins with a rough one in PBEsol, which in a charged cell gives a BRMIX warning, as it starts from neutral atoms. Every run is a single point at a structure that r²SCAN relaxed in our DFT code, in a cell that a learned potential had quenched. A defect's structure is a minimum from a search about one site. It needn't be the lowest there, nor its charge the stable one. The cell has one defect for about 100 O, and a uniform background cancels any charge. Its O are matched to the perfect film's by the least movement, which also names any vacant site, and a distance from the defect is from the nearest of that site and its H. r²SCAN and LAK are meta-GGAs, and HSE06 is a screened hybrid. A quadrupole coupling, as NMR sees it, is C_Q = eQV_zz/h, where V_zz is the largest principal value in size of the electric field gradient at the nucleus, with the atoms at rest and no spin. η is that tensor's asymmetry, from 0 to 1, and near 1 the sign of C_Q means little. Q is 2.85783 for ²H, −25.58 for ¹⁷O, 772 for ¹¹⁵In, 107 for ⁷¹Ga and 122 for ⁶⁷Zn, in mb (Pyykkö, Mol. Phys. 116, 1328, 2018), the last good to 8%. The cores are frozen, so their polarisation is left out. The atoms described are any H, any hydroxyl's O, the nearest metal to any H on metal and, where electrons are trapped, the nearby metal or pair of metals whose spheres gain most s electrons in r²SCAN. Beside an H, those must also match the metals that hold the electrons in our DFT code. If that leaves no O or no metal, the most changed one is added, which is that within 4 Å whose 1s level the defect moves most, up or down. In, Ga and Zn count as bonded to O within 2.65, 2.35 and 2.5 Å, and to H within 2.45, 2.2 and 2.25, and H to O within 1.3.", "film's_making": "The film is modelled by 6 cubic, periodic and stoichiometric cells of 168 atoms, with no surface and no hydrogen of their own. A learned potential cooled each from a melt, at 10 K/ps from 1,900 to 700 K, at no pressure. 2 more of this film's cells were dropped for beginning to crystallise. r²SCAN relaxed the cells to zero pressure, though a cube keeps a shear stress of about 1 GPa, and aged them: it put a vacancy (neutral, and +2) or a proton at each O, or a hydride beside each metal atom, relaxed, undid that and relaxed again, and kept any form that was over 0.04 eV lower with no O–O or metal–metal bond. A wider search can still find lower ones. A sputtered or ALD film isn't made so, and its structure may differ.", "known_errors": "Against PySCF's r²SCAN with all electrons in 11 small molecules, the gradients at In, Ga and Zn were on average 10 to 12% too small with the usual potentials, and 2 to 4% with semicore ones, which free the next s and p shells. With either they were about 4% too small at O, and 3% too large at H. In four cells of amorphous InGaZnO₄, semicore potentials raised In's by 10%, Ga's by 9% and Zn's by 4%. No value here is corrected for that. In five defects' cells with the usual potentials, a cutoff of 600 eV or four k-points moved an element's in r²SCAN by under 1% on average. No larger cell was tried, and no second code has repeated a film.", "lab_check": "Against seven measured couplings of Zn, Ga and O in crystalline oxides and hydroxides, r²SCAN's median miss was 20%, which misses our bar of 15%, LAK's 20% and HSE06's 18%. r²SCAN's were 20 to 26% too small at three Ga, 43% at the one Zn, and up to 17% too large at three O. With semicore potentials, which we tried afterwards, its median miss was 18%. We found none at In or H, or in a film.", "series": "Quadrupole couplings: added H atoms in amorphous In–Ga–Zn oxide (In:Ga:Zn = 5:1:3)", "cell": {"name": "cell 4, site 84", "atoms_with_no_defect": "In40 Ga8 Zn24 O96", "side_Å": 13.02, "film's_density_g/cm³": 6.31}, "charge": "−1", "hydrogen_is": "H on metal", "atoms_within_4_Å_of_the_defect_or_described_below,_by_their_numbers_in_this_cell,_xyz_in_Å": "H 168: 0.00 0.00 0.00; Zn 64: -0.98 0.13 -1.29; Zn 68: 0.32 -0.77 1.44; O 78: 2.07 0.48 -1.30; O 130: -1.12 0.42 2.28; O 119: -1.86 1.82 -0.74; O 99: 0.84 -2.42 -0.99; O 84: 2.24 -0.38 1.67; O 134: 0.65 2.68 0.80; Zn 52: -1.04 -2.73 -0.28; In 4: 2.47 1.54 0.40; O 76: -2.27 -1.38 -1.28; O 120: -0.92 -2.31 1.60; Ga 43: 2.24 -1.33 -1.42; In 24: -1.41 2.29 1.30; O 144: -0.15 0.15 -3.10; Zn 63: 1.14 1.55 -2.64", "about_this_form": ["This form came from a search for H on metal, which usually isn't the lowest at this charge: in r²SCAN a hydroxyl beside a metal–metal bond is often lower."], "nuclei": [{"nucleus": "²H of atom 168", "is": "an H on metal", "neighbours_(and_how_many_O_each_metal_has)": "Zn at 1.63 Å (3 O), Zn at 1.66 Å (3 O); nearest O at 2.49 and 2.58 Å", "C_Q_MHz": {"r²SCAN": 0.09, "LAK": 0.092, "HSE06": 0.094}, "η": {"r²SCAN": 0.11, "LAK": 0.11, "HSE06": 0.12}}, {"nucleus": "¹⁷O of atom 78", "is": "the most changed O within 4 Å", "neighbours_(and_how_many_O_each_metal_has)": "Ga at 1.83 Å (4 O), Zn at 1.95 Å (4 O), In at 2.04 Å (6 O)", "from_the_defect_Å": 2.49, "in_the_perfect_film": "Ga at 1.90 Å (4 O), Zn at 2.05 Å (4 O), In at 2.12 Å (6 O), Zn at 2.24 Å (4 O)", "moved_from_there_Å": 0.81, "in_the_perfect_film_in_r²SCAN": {"C_Q_MHz": 2.49, "η": 0.82}, "C_Q_MHz": {"r²SCAN": 5.75, "LAK": 5.37, "HSE06": 5.95}, "η": {"r²SCAN": 0.61, "LAK": 0.66, "HSE06": 0.6}}, {"nucleus": "⁶⁷Zn of atom 64", "is": "the nearest metal to an H on metal", "neighbours": "O at 1.98, 1.99 and 1.99 Å; H at 1.63 Å; nearest metal Zn at 2.86 Å", "from_the_defect_Å": 1.63, "in_the_perfect_film": "O at 1.94, 1.98, 1.98 and 2.24 Å; nearest metal Zn at 2.73 Å", "moved_from_there_Å": 0.12, "in_the_perfect_film_in_r²SCAN": {"C_Q_MHz": 25.1, "η": 0.32}, "C_Q_MHz": {"r²SCAN": -8.2, "LAK": -8.5, "HSE06": -8.6}, "η": {"r²SCAN": 0.3, "LAK": 0.27, "HSE06": 0.26}}], "other_atoms_within_4_Å": {"columns": "the atom (and its neighbours), its distance from the defect in Å, C_Q in MHz in the perfect film in r²SCAN, the same here in r²SCAN, LAK and HSE06, and η here in r²SCAN", "rows": ["Zn 68 (3 O and 1 H, was 4 O) 1.66 35.0 -17.0 17.1 -17.5 0.96", "O 130 (In2Zn2) 2.58 1.53 -1.82 -1.69 -1.95 0.58", "O 119 (In3Zn) 2.71 -2.09 -1.33 -1.30 -1.35 0.86", "O 99 (GaZn2) 2.74 4.46 -4.64 -4.39 -4.84 0.97", "O 84 (In2Zn2) 2.82 -2.67 -2.26 -2.17 -2.26 0.77", "O 134 (In4) 2.87 -1.36 -1.39 -1.35 -1.46 0.91", "Zn 52 (4 O) 2.94 -20.2 -21.9 -22.2 -23.0 0.09", "In 4 (6 O) 2.94 -175 190 189 198 0.52", "O 76 (InZn3) 2.95 -2.16 -1.89 -1.76 -2.04 0.90", "O 120 (GaZn2, was InGaZn2) 2.96 -1.46 -2.30 -2.10 -2.45 0.43", "Ga 43 (4 O) 2.97 14.3 15.4 15.5 16.1 0.83", "In 24 (5 O, was 6 O) 2.99 232 245 243 258 0.54", "O 144 (GaZn2) 3.10 4.53 5.01 4.72 5.13 0.90", "Zn 63 (4 O) 3.27 -23.7 27.4 27.9 27.6 0.48"]}, "run_times": ["r²SCAN ground state, with core levels and field gradients, in VASP, 2 runs (168 to 169 atoms): 646 to 706 s each on 16 vCPUs (AMD EPYC, Intel Xeon).", "LAK ground state, with core levels and field gradients, in VASP (169 atoms): 612 s on 16 vCPUs (Intel Xeon).", "HSE06 ground state, with core levels and field gradients, in VASP (169 atoms): 3,132 s on 16 vCPUs (AMD EPYC)."]}